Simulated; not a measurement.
{"formula": "Nd2CoMnO6", "space_group": "P2_1/c", "property": "Bader charges", "method": {"name": "r²SCAN+U (U = 2.3 eV on Co and 1.7 eV on Mn), with Bader's analysis of the density", "program": "our DFT code", "known_error": "In our tests on ten compounds of lanthanides with 4f in the core, our DFT code's charge on the lanthanide was 0.03 to 0.08 e higher than VASP's, and no other element's differed by more."}, "notes": ["A Bader charge is not an oxidation state: in a salt it's usually smaller, and in an alloy it also counts how the atoms share the space.", "Our own script averages the atoms' charges, and gives any maximum of the density on a bond between two like atoms of a non-metal or metalloid to those atoms.", "The remaining notes are on the crystal's structure and ground state.", "Nd is calculated as trivalent, with its 4f electrons held in the core, so their moment and levels are left out. Its PAW file is pslibrary's, regenerated with an added f projector that was set by agreement with VASP.", "In our tests on oxides, the gap in r²SCAN with a U missed measured ones by 0.5 eV on average, and was about as often too wide as too narrow.", "r²SCAN+U can choose the wrong magnetic order, or give one to a crystal that really has none."], "structure": {"cell": {"a": 5.423, "b": 5.555, "c": 9.41, "beta": 125.07}, "sites": [["Nd", "4e", 0.2616, 0.0514, 0.7498], ["Co", "2a", 0, 0, 0], ["Mn", "2d", 0.5, 0, 0.5], ["O", "4e", 0.1773, 0.0195, 0.2594], ["O", "4e", 0.2617, 0.7007, 0.0423], ["O", "4e", 0.3471, 0.2198, 0.0451]], "relaxed_in": "r²SCAN+U (U = 2.3 eV on Co and 1.7 eV on Mn)", "starting_structure": "a calculated one from the Materials Project"}, "values": {"mean_charges_e": {"Nd": 2.22, "Co": 1.41, "Mn": 1.97, "O": -1.3}, "mean_basin_volumes_Å3": {"Nd": 15.6, "Co": 8.3, "Mn": 6.6, "O": 11.6}}, "ground_state": {"method": "r²SCAN+U", "program": "our DFT code", "energy_above_hull_meV_per_atom": 0, "magnetic_order_without_4f_moments": "ferromagnetic"}, "run_times": {"this_property": ["Our DFT code, r²SCAN+U single point with Bader charges (20 atoms, 200 k-points, spin-polarised): 50 s on 16 vCPUs (AMD EPYC)."]}}